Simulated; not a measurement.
{"formula": "CsZn2CrBr8", "space_group": "R-3", "property": "effective masses", "method": {"name": "r²SCAN+U+rVV10 without spin–orbit coupling or phonons, as the bare bands' conductivity masses, averaged over each edge's carriers at 300 K", "program": "The DFT code and BoltzTraP2 26.3.1"}, "notes": ["A carrier's mass is the harmonic mean over directions.", "The distance to the next band is the least at one k-point, among the states within 0.1 eV of the edge.", "A density-of-states mass is that of one band with both spins which would hold as many carriers.", "The moments are held in their order, which a real crystal may have lost at 300 K. Another order, even of nearly the same energy, can halve or double a heavy mass.", "These masses can depend strongly on the U, and with the same U two codes differed by a quarter in one of our tests. Real carriers in such a crystal may hop as small polarons, which are left out.", "Coordinates of k are in the reciprocal axes of the conventional cell.", "The remaining notes are on the crystal's structure and ground state.", "In our tests on five chlorides and bromides, the gap in r²SCAN with a U was up to 1.5 eV too narrow.", "r²SCAN+U+rVV10 can choose the wrong magnetic order, or give one to a crystal that really has none."], "caution": "Some of these results are doubtful; see the notes after them.", "values": {"electron_mass_mₑ": 5.7, "electron_masses_by_direction_mₑ": {"in the ab plane": 4.2, "along c": 24}, "electron_density_of_states_mass_mₑ": 8.6, "effective_density_of_conduction_states_at_300_K_per_cm3": 6.3e+20, "conduction_bottom_at": "zone-boundary point k = (0, 0.5, 1)", "distance_to_the_next_conduction_band_of_its_spin_eV": 0.03, "distance_to_the_conduction_bottom_of_the_other_spin_eV": 1.41, "hole_mass_mₑ": 4.8, "hole_masses_by_direction_mₑ": {"in the ab plane": 3.3, "along c": 45}, "hole_density_of_states_mass_mₑ": 8.5, "effective_density_of_valence_states_at_300_K_per_cm3": 6.2e+20, "valence_top_at": "near k = (0.31, 0.32, 0.7)", "distance_to_the_next_valence_band_of_its_spin_eV": 0.0, "distance_to_the_valence_top_of_the_other_spin_eV": 0.0}, "structure": {"cell": {"a": 6.521, "c": 28.452}, "sites": [["Cs", "3a", 0, 0, 0], ["Zn", "6c", 0, 0, 0.2433], ["Cr", "3b", 0, 0, 0.5], ["Br", "6c", 0, 0, 0.3254], ["Br", "18f", 0.008, 0.3624, 0.2181]], "relaxed_in": "r²SCAN+U+rVV10 (U = 1 eV on Cr)", "starting_structure": "a calculated one from the Alexandria database"}, "ground_state": {"method": "r²SCAN+U+rVV10", "program": "dft", "energy_above_hull_meV_per_atom": 49, "magnetic_order": "ferromagnetic", "kind_of_order_is_decided_in_this_method": false}, "notes_on_the_results": {"notes": ["The remaining notes are on the crystal's structure and ground state.", "The crystal's relaxation moved far from the starting structure.", "The magnetic order is undecided, since the lowest states are too close to rank with confidence."], "on_the_method": {"known_error": "We have no test on magnets or on bands as narrow as its electrons' and holes', whose masses depend strongly on the functional and the U, and whose real carriers often hop as small polarons."}}, "run_times": {"this_property": ["r²SCAN+U+rVV10 single point with band energies, 6 runs (12 atoms, 196 k-points, spin-polarised): from 7 s (bands at 1 k-point) to 73 s (bands at 270 k-points) on 16 vCPUs, summing to 4.2 min.", "BoltzTraP2, band interpolation and Boltzmann transport (12 atoms, 8 bands, 368 irreducible k-points): 9 s on 4 vCPUs (AMD EPYC).", "Together these used 68 vCPU-minutes."]}}